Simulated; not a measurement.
{"formula": "RbHfF5", "space_group": "Cmce", "property": "point defect", "of": {"defect": "Sc on Hf's site"}, "method": {"name": "HSE06 supercell at one k-point, with the atoms held where r²SCAN left them after a search in PBEsol, and corrected for its size", "program": "VASP 6.6.1, with our DFT code for the band gap and the permittivities, and pydefect 0.10.1 for the correction"}, "notes": ["Charges from +3 to −1 were calculated, in a supercell of 84 atoms whose images lie 11.1 Å apart. There, at one mean-value k-point, away from Γ, VASP relaxed 18 defect structures with PBEsol, and then, with r²SCAN, the best at each charge that the defect held. A relaxation stops, often at its first step in the second functional, once it is predicted to gain under 4 meV more in the first or 8 meV in the second, and that gain is counted. One that runs out of steps may have up to 50 meV left. The size correction (after Kumagai and Oba) uses a static permittivity of 6.3 to 9.2 by axis.", "Where Sc has a partly filled d or f shell, its levels are less sure, since its structures and spins come from semilocal functionals, and a hybrid too can misplace such a shell.", "This Sc has no valence electron left to give once the defect's charge is −1, so at +1 the further holes are on the host's atoms. Only the nearest neighbours are listed, so longer bonds may be left out.", "The remaining notes are on the crystal's structure and ground state.", "The gap of a halide in r²SCAN is typically 25 to 35% too narrow, by our tests."], "caution": "Some of these results are doubtful; see the notes after them.", "values": {"host_band_gap_eV": 9.11, "stable_charges": [1, 0, -1], "transition_levels": [{"charges": "+1/0", "above_valence_band_eV": 0.71, "below_conduction_band_eV": 8.4}, {"charges": "0/-1", "above_valence_band_eV": 1.61, "below_conduction_band_eV": 7.5}]}, "structure": {"cell": {"a": 13.326, "b": 7.921, "c": 7.917}, "sites": [["Rb", "8d", 0.2033, 0, 0], ["Hf", "8f", 0, 0.1621, 0.3385], ["F", "8d", 0.4121, 0, 0], ["F", "8f", 0, 0.063, 0.7907], ["F", "8f", 0, 0.2096, 0.0643], ["F", "16g", 0.1443, 0.2142, 0.2895]], "relaxed_in": "r²SCAN", "starting_structure": "a measured one from the Crystallography Open Database"}, "ground_state": {"method": "r²SCAN", "program": "our DFT code", "energy_above_hull_meV_per_atom": 0, "magnetic_order": "none"}, "notes_on_the_results": {"notes": ["VASP then ran HSE06 on three of the defect's structures and on the perfect cell, with the atoms held. Those are the states that were stable in r²SCAN or might become so, with any other spin that lay lowest in PBEsol but that neither of the two could hold, and the hybrid hasn't tested any other charge. The valence-band top is the perfect cell's highest level, moved by r²SCAN's step from its k-point to the true top, and the gap of 9.1 eV is HSE06's by our DFT code. These values leave out spin–orbit coupling, which narrows the ground state's gap by 0.03 eV.", "As the Fermi level rises through the gap, the defect's charge goes from +1 to 0, then −1. (+1/0) lies 0.71 eV above the valence-band top and 8.40 eV below the conduction-band bottom. (0/−1) lies 1.61 eV above the valence-band top and 7.50 eV below the conduction-band bottom.", "Counting from the valence-band top, the study from r²SCAN's energies, in the same gap, has (+1/0) at 0.78 eV; (0/−1) at 1.76 eV.", "At a charge of −1, it has 8 F at 1.99 to 2.32 Å, where Hf had 8 F at 2.00 to 2.21 Å. At a charge of 0, with one unpaired electron and 88% of the atoms' spin on two F, it has 7 F at 1.94 to 2.21 Å, where Hf had 8 F at 2.00 to 2.21 Å (of which 1 F is now 2.51 Å away). At a charge of +1, it has 7 F at 1.90 to 2.24 Å, where Hf had 8 F at 2.00 to 2.21 Å (of which 1 F is now 2.80 Å away), and lies 0.4 Å off the site, and two F have formed a bond of 1.64 Å.", "At a charge of +1, HSE06 leaves a force of 1.0 eV/Å, net of any in the perfect cell, on an atom, so that state might gain up to some tenths of an eV by relaxing.", "In the study in r²SCAN, the last hole at a charge of +1 is bound hardly more deeply, if at all, than one that traps itself in the perfect crystal, which gains 2.23 eV with its self-interaction avoided. So it may belong or pass to the host, and that charge may not be stable. HSE06 often makes so wide a gap too narrow, by a few tenths of an eV or, in the widest, by over 2 eV, so levels may lie further from one edge or both than is given, and one just inside the true gap may be missed.", "The remaining notes are on the crystal's structure and ground state.", "The crystal's relaxation began in space group P2_1/c with 28 atoms in the primitive cell, and ended within 0.03 Å of the higher symmetry of space group Cmce."], "on_the_method": {"known_error": "Only two deep acceptors' levels were checked, which were 0.06 and 0.13 eV deeper than measured."}}, "run_times": {"this_property": ["Our DFT code, r²SCAN single point (28 atoms, 3×3×3 k-mesh): 22 s on 4 vCPUs (Intel Xeon).", "Our DFT code, r²SCAN single point (28 atoms, 90 k-points): 8 s on 16 vCPUs (AMD EPYC).", "Our DFT code, HSE06 single point with band energies (28 atoms, 20 k-points, bands at 3 k-points): 3.7 min on 16 vCPUs (AMD EPYC).", "Our DFT code, r²SCAN single point with band energies (28 atoms, 48 k-points, bands at 4 k-points): 14 s on 16 vCPUs (Intel Xeon).", "Our DFT code, r²SCAN DFPT Γ-point phonons, permittivity and Born charges with their ground state (28 atoms, 3×3×3 k-mesh, further k-points of its own for the field's response): 77 s on 16 vCPUs (AMD EPYC).", "pydefect, finite-size charge corrections, 20 runs: 2 to 4 s each on 4 vCPUs, summing to 52 s.", "Its runs, timed or not, include those on the perfect crystal, and the semilocal search for the defect's structures."]}}